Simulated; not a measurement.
{"formula": "PbY2O4", "space_group": "Fd-3m", "property": "band gap", "method": {"name": "HSE06, without phonons or spin–orbit coupling, but for the values that name the coupling", "program": "dft", "known_error": "In our tests on 56 compounds of Tl, Pb or Bi, HSE06 without spin–orbit coupling missed the measured gap by 0.5 eV on average, and was usually too wide."}, "notes": ["HSE06's band edges were sought on its k-mesh, at points where the ground state's bands lie at or near their edges, and where its own levels pointed to a narrower gap. So a place that symmetry doesn't fix is usually taken from those bands, and is only rough.", "The change that spin–orbit coupling makes to the gap is from HSE06 made self-consistent with it.", "In our tests on 16 gaps under 4 eV, HSE06 with the coupling was 0.2 eV narrower than measured on average, and it can be 1 eV narrower in an ionic crystal.", "Coordinates of k are in the reciprocal axes of the conventional cell."], "values": {"band_gap_eV": 4.1, "gap_type": "indirect, but nearly direct", "valence_top_at": "near k = (1, 0.22, 0.2)", "conduction_bottom_at": "near k = (0.7, 0.7, 0)", "least_direct_gap_eV": 4.12, "least_direct_gap_at": "near k = (0.78, 0.69, 0)", "band_gap_with_spin_orbit_eV": 3.55, "gap_type_with_spin_orbit": "indirect", "least_direct_gap_with_spin_orbit_eV": 3.75}, "structure": {"origin_choice": 2, "cell": {"a": 9.803}, "sites": [["Pb", "8a", 0.125, 0.125, 0.125], ["Y", "16d", 0.5, 0.5, 0.5], ["O", "32e", 0.2678, 0.2678, 0.2678]], "relaxed_in": "r²SCAN", "starting_structure": "a calculated one from the Open Quantum Materials Database"}, "ground_state": {"method": "r²SCAN", "program": "dft", "energy_above_hull_meV_per_atom": 96, "band_gap_eV": 3.46, "band_gap_with_spin_orbit_eV": 2.89, "magnetic_order": "none"}, "notes_on_the_results": {"notes": ["At their nearest, the two edges' k-points lie 0.08 Å⁻¹ apart."]}, "run_times": {"this_property": ["HSE06 single point with band energies, 2 runs (14 atoms): 7 s (16 k-points, bands at 3 k-points) and 12 s (3×3×3 k-mesh, bands at 7 k-points) on 16 vCPUs (Intel Xeon).", "HSE06+SOC single point with band energies (14 atoms, 16 k-points, bands at 3 k-points): 1.7 min on 16 vCPUs (Intel Xeon).", "Together these used 33 vCPU-minutes."]}}